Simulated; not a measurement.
{"formula": "AlBr3", "space_group": "P2_1/c", "property": "relaxed structure and ground state", "method": {"name": "optB86b-vdW", "program": "VASP 6.6.1", "in_general": "The crystal is relaxed with density functional theory in VASP, a plane-wave PAW code, using optB86b-vdW, a nonlocal van der Waals functional, with spin. DFT starts from a learned potential's guess (PET-MAD or PET-OMat) where that lies near the starting structure, and from the starting structure too where the guess goes far. A few collinear magnetic orders are tried wherever a moment survives, and the relaxation keeps the starting symmetry unless such an order lowers it. All this is at 0 K, for perfectly ordered crystals, without zero-point energy, spin–orbit coupling or a Hubbard U. VASP gives the energies, forces and stresses, and our own optimiser moves the atoms and the cell, with the stress corrected for the finite cutoff."}, "structure": {"cell": {"a": 7.455, "b": 6.906, "c": 10.067, "beta": 96.7}, "sites": [["Al", "4e", 0.2022, 0.0954, 0.049], ["Br", "4e", 0.0784, 0.5715, 0.3459], ["Br", "4e", 0.2512, 0.0901, 0.5055], ["Br", "4e", 0.4126, 0.5892, 0.6695]], "relaxed_in": "optB86b-vdW", "starting_structure": "a measured one from the Crystallography Open Database", "before_relaxation": {"space_group": "P2_1/c", "cell": {"a": 7.525, "b": 7.095, "c": 10.301, "beta": 96.45}, "sites": [["Al", "4e", 0.1975, 0.0918, 0.0508], ["Br", "4e", 0.0815, 0.5686, 0.3537], ["Br", "4e", 0.2499, 0.1075, 0.5096], ["Br", "4e", 0.4007, 0.5847, 0.6676]]}}, "values": {"volume_Å3_per_atom": 32.17, "density_g_per_cm3": 3.44, "formation_energy_eV_per_atom": -1.084, "band_gap_eV": 3.79, "least_direct_gap_eV": 3.79, "magnetic_order": "none"}, "measured": ["Measured at 293 K: a = 7.525 Å, b = 7.095 Å, c = 10.301 Å and β = 96.45° (Acta Chemica Scandinavica, 1997; COD 1557154). The relaxed volume is 5.8% smaller. In the measured cell, the relaxed fractional coordinates put every atom within 0.14 Å of its measured place."], "notes_on_the_results": {"notes": ["Relaxed AlBr₃: space group P2_1/c, 16 atoms in the primitive cell, 32.17 Å³ per atom, 3.44 g/cm³", "Neighbours: Al has 4 Br at 2.25 to 2.46 Å [AlBr₄ tetrahedron, angles 94 to 122°]. Br1 has 2 Al at 2.43 and 2.46 Å (86° apart). Br2 has 1 Al at 2.25 Å. Br3 has 1 Al at 2.26 Å. The shortest Al–Al distance is 3.33 Å.", "The strongest bonds, judged by their lengths, form separate Al₂Br₆ groups, and the shortest contact between those is Al–Br at 3.82 Å.", "Formation energy: −1.084 eV per atom, from fcc Al (space group Fm-3m) and solid Br₂ (space group Cmce).", "Magnetism: no moments survive from a start with parallel spins.", "Band gap (optB86b-vdW): 3.79 eV, direct, at Γ."]}, "run_times": {"this_calculation": ["VASP, optB86b-vdW single point (16 atoms, 12 k-points, spin-polarised, light settings): 50 s on 32 vCPUs (AMD EPYC).", "The learned potential PET-OMat, finite-difference Hessian to precondition DFT's relaxation, 2 runs (16 atoms): 8 to 9 s each on 4 vCPUs (Intel Xeon).", "VASP, optB86b-vdW relaxation, 2 runs (16 atoms): 2.5 min (48 k-points, 3 steps) and 3.3 min (12 k-points, 6 steps) on 32 vCPUs (Intel Xeon).", "VASP, optB86b-vdW single point with band energies (16 atoms, 18 k-points, bands at 75 k-points): 96 s on 32 vCPUs (Intel Xeon).", "Together these used 4.4 vCPU-hours."]}}